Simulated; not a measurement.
{"formula": "WTeSe", "space_group": "C2/m", "property": "lattice thermal conductivity", "of": {"temperature_K": 300}, "method": {"name": "the phonons' Boltzmann equation with three-phonon, four-phonon and isotope scattering but none by electrons, and wave-like tunnelling between branches, on forces from r²SCAN+rVV10", "program": "The DFT code, phono3py 4.13 and FourPhonon 1.3, with our own scripts for the force constants", "known_error": "In our test on six metals, against the lattice's part in published calculations that have the electrons' scattering, three came within 15% and three were about 2 to 4 times too high, and four carbides and nitrides that we checked for their high values were 4 to 9 times too high."}, "notes": ["Te and Se are ordered here on sites with like surroundings, over which a real sample may mix them at random. The conductivity is the ordered model's. Scattering by disorder is left out, so the disordered alloy's may be several times lower, above all where it mixes unlike masses.", "The conductivity is a mean over directions, for the perfect lattice as it is at 0 K, whether or not that survives to this temperature.", "The force constants were fitted to the forces in 244 randomly displaced supercells, without the long-range forces of Born charges, which need a gap.", "Across weak bonds the value is the least sure: in three layered crystals, other random supercells moved it by 11 to 24%, and the ratio of the best direction to the worst by up to 37%.", "The strongest bonds set the cubic forces' share, which says little of a loosely held atom.", "The carriers' medians are weighted by the heat that each mode carries, and that of the free path needn't be the product of the other two. These medians follow whichever modes still carry the heat, so more scattering can raise them.", "The carriers' speed along a direction is only its part that way, and the figures that name no direction are of the mean.", "Branches are counted from the lowest at each wavevector.", "The phonons' mesh has 2,090 wavevectors, and a listed mode's share of the heat is that of all its equivalent wavevectors together. The modes nearest Γ also stand for the longer waves that the mesh misses, so their shares, and those of the lowest frequencies, depend on the mesh.", "The grains' walls are taken to scatter every phonon. The values by axis within one grain include tunnelling.", "The heat capacity and the diffusivity too are the vibrations' alone.", "The supercells' electrons are smeared by 0.2 eV, which weakens any anomaly that comes from the Fermi surface.", "Wavevectors q are in the reciprocal axes of the conventional cell.", "The values leave out spin–orbit coupling."], "caution": "The crystal's structure or ground state is in some doubt; see the notes after the results.", "structure": {"cell": {"a": 15.1, "b": 3.351, "c": 6.243, "beta": 114.61}, "sites": [["W", "4i", 0.2428, 0, 0.316], ["Te", "4i", 0.1385, 0, 0.8187], ["Se", "4i", 0.386, 0, 0.7168]], "relaxed_in": "r²SCAN+rVV10", "starting_structure": "a calculated one from the Alexandria database"}, "values": {"conductivity_W_per_m_K": 9.3, "conductivity_by_axis_W_per_m_K": {"a": 3.9, "b": 10, "c": 17}, "principal_conductivities_W_per_m_K": [1.1, 10, 17], "isotopically_pure_conductivity_W_per_m_K": 9.5, "conductivity_in_100_nm_grains_W_per_m_K": 5.5, "conductivity_by_axis_within_one_100_nm_grain_W_per_m_K": {"a": 2.0, "b": 6.6, "c": 9.6}, "frequency_below_which_heat_is_carried_in_100_nm_grains_cm-1": {"50%": 62, "90%": 118}, "percent_of_heat_by_the_lowest_three_branches_in_100_nm_grains": 74, "lattice_thermal_diffusivity_mm2_per_s": 5.7, "isochoric_heat_capacity_MJ_per_m3_K": 1.64, "heat_carriers": {"median_free_path_nm": 57, "median_speed_km_per_s": 2.2, "median_lifetime_ps": 20, "percent_of_heat_capacity_that_carries_half_the_heat": 2.7}, "heat_carriers_along_the_best_direction": {"median_speed_km_per_s": 2.2, "median_lifetime_ps": 21, "percent_of_heat_capacity_that_carries_half_the_heat": 1.6}, "heat_carriers_along_the_worst_direction": {"median_speed_km_per_s": 1.0, "median_lifetime_ps": 130, "percent_of_heat_capacity_that_carries_half_the_heat": 0.07}, "frequency_below_which_heat_is_carried_cm-1": {"50%": 47, "90%": 101}, "percent_of_heat_by_frequency_cm-1": {"0 to 20": 12, "20 to 40": 28, "40 to 60": 21, "60 to 80": 17, "80 to 100": 11, "100 to 120": 5, "120 to 140": 3, "over 140": 3}, "percent_of_heat_by_branch": {"1": 25, "2": 21, "3": 34, "4": 8, "5": 4, "6": 1, "7 to 18": 5}, "modes_that_carry_the_most_heat": [{"branch": 3, "at": "q = (2/11, 0, −1/11)", "equivalent_wavevectors": 2, "frequency_cm-1": 22, "speed_km_per_s": 4.5, "lifetime_ps": 120, "percent_of_heat": 1.4}, {"branch": 3, "at": "q = (1/55, 0, 1/11)", "equivalent_wavevectors": 2, "frequency_cm-1": 23, "speed_km_per_s": 4.5, "lifetime_ps": 110, "percent_of_heat": 1.2}, {"branch": 2, "at": "q = (1/5, 1/19, 0)", "equivalent_wavevectors": 4, "frequency_cm-1": 15, "speed_km_per_s": 2.7, "lifetime_ps": 150, "percent_of_heat": 1.1}, {"branch": 3, "at": "q = (1/5, 0, 0)", "equivalent_wavevectors": 2, "frequency_cm-1": 9, "speed_km_per_s": 1.9, "lifetime_ps": 600, "percent_of_heat": 1.1}, {"branch": 3, "at": "q = (1/55, 1/19, 1/11)", "equivalent_wavevectors": 4, "frequency_cm-1": 31, "speed_km_per_s": 4.3, "lifetime_ps": 55, "percent_of_heat": 1.0}, {"branch": 2, "at": "q = (0, 1/19, 0)", "equivalent_wavevectors": 2, "frequency_cm-1": 14, "speed_km_per_s": 2.7, "lifetime_ps": 200, "percent_of_heat": 0.9}, {"branch": 2, "at": "q = (1/55, 0, 1/11)", "equivalent_wavevectors": 2, "frequency_cm-1": 13, "speed_km_per_s": 2.6, "lifetime_ps": 220, "percent_of_heat": 0.9}, {"branch": 3, "at": "q = (21/55, 0, −1/11)", "equivalent_wavevectors": 2, "frequency_cm-1": 24, "speed_km_per_s": 4.1, "lifetime_ps": 120, "percent_of_heat": 0.9}], "heat_capacity_weighted_anharmonic_linewidth_percent_of_frequency": 0.65, "cubic_forces_at_classical_thermal_displacements_percent_of_harmonic": 14, "four_phonon_percent_of_heat_carrying_phonons_scattering": 2, "tunnelling_percent_of_conductivity": 0}, "ground_state": {"method": "r²SCAN+rVV10", "program": "dft", "energy_above_hull_meV_per_atom": 16, "magnetic_order": "none"}, "notes_on_the_results": {"notes": ["The direction of the lowest principal value lies along the normal to b and c.", "In r²SCAN+rVV10 the crystal has no gap, or one of under 0.1 eV. Heat that electrons carry, which is most of a good metal's, is left out, and so is their scattering of phonons. In our test, InAs, InSb and black phosphorus, whose calculated gaps are under 0.1 eV, came within 13% of their measured conductivities. Cu, TiC and θ-TaN came within 15% of the lattice's part in published calculations that have that scattering, but W was 4 times as high. Al was about 2 to 3.5 times as high as published even without it. TiN, HfN, TaC and NbC, which were checked for their high values, were 4 to 9 times as high as published lattice parts.", "The conductivity would be 3% higher without four-phonon scattering, and 6% lower in the relaxation-time approximation.", "Our own correction for the longest sound waves, which phono3py's mesh samples poorly, gives 6% of the conductivity.", "By the fitted force constants, the lowest optical mode at Γ is 103 cm⁻¹, moving the atoms mostly along b, with 97% of its kinetic energy on Te; and the lowest mode of the waves that double the cell, at the zone-boundary point q = (1, 0, 0), is 16 cm⁻¹, moving the atoms mostly along c, with 48% of its kinetic energy on W, 33% on Te and 19% on Se. Under 40 cm⁻¹ the fit can be off by tens of cm⁻¹, and can hide a weak instability. A mode can be low because its atoms are heavy, so these shares needn't show which atom is held most loosely.", "A separate calculation of its harmonic spectrum, by frozen waves, found no imaginary mode at its own wavevectors.", "The remaining notes are on the crystal's structure and ground state.", "Learned potentials relaxed some other structures of this formula and put them higher, and DFT didn't calculate them, so one may still be lower."]}, "run_times": {"this_property": ["Drawing of randomly displaced supercells: 2 s on 4 vCPUs (AMD EPYC).", "r²SCAN+rVV10 single point, 248 runs: from 6 s (18 atoms, 36 k-points) to 40 s (30 atoms, 60 k-points) on 16 vCPUs, summing to 79 min.", "phono3py and FourPhonon, phonon Boltzmann transport with three-phonon scattering and randomly sampled four-phonon processes, after a fit of force constants to given forces (6 atoms, 2,090 three-phonon q-points): 5.2 min on 16 vCPUs (Intel Xeon).", "Together these used 22 vCPU-hours."]}}